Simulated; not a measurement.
{"material": "amorphous Mg₀.₈Si₀.₂O₀.₇₃N₀.₃₁ on monolayer MoS₂", "family": "amorphous insulators on monolayer channels", "design": {"channel": "MoS2", "host": "Mg", "guest": "Si", "share": 0.2, "nitrogen": 0.3}, "what": "one cell of amorphous Mg₀.₈Si₀.₂O₀.₇₃N₀.₃₁", "formula": "Mg52N20O48Si13", "method": "Quenched from the melt with the learned potential PET-MAD, which also gave the vibrations, and relaxed with its cell in r²SCAN (our DFT code). The gap with vibrations is from one snapshot, so its difference from the gap at rest is noisy. A gap is at Γ. It passes over one filled level for every 20 anions, and up to as many empty ones that are spread over fewer than ten atoms. The optical permittivity is from r²SCAN in VASP.", "check_against_measurements": {"summary": "This method failed its check, against 20 barriers for holes by photoemission on MoS₂ and WS₂ of one or more layers. A change of insulator was 1.31 eV off (root mean square), where 0.5 was allowed and predicting no change gives 1.28. The values were 1.0 eV off, and the worst, one each of TiO₂ and ZnO, 2.5 eV. Three changes of channel on silica were 0.95 eV off, against 0.57. Six conduction edges by internal photoemission were from 0.4 eV too low to 1.4 eV too high. These figures are from before hydrogen was tethered to the anions in the melt. The channel's gap, which the barrier for electrons subtracts, is unchecked, as are the density, the permittivity and the bonds.", "properties": {}}, "caveats": ["By our own rule, a cell is partly crystallised if its cations' strongest Bragg peak is over half a perfect crystal's. Glassy ones have 0.15 to 0.4 of it, and some lie between.", "The hybrid's gaps of these glasses can miss those of real films by about 2 eV either way. Silica's is 9.9 eV against a measured 8.9 (Afanas'ev and Stesmans, 2000)."], "quench_ps": 13.8, "partly_crystallised": false, "density_g_cm3": 2.786, "optical_permittivity_zz": 3.187, "gap_ev": {"r2scan": 2.534, "hse06": 3.323, "dielectric_dependent_pbe0": 4.556, "dielectric_dependent_pbe0_with_vibrations": 4.497}, "cations": {"Mg": {"anions_around": 4.365, "median_bond_angstrom": 2.06}, "Si": {"anions_around": 4.0, "median_bond_angstrom": 1.673}}, "largest_force_left_ev_angstrom": 0.027, "structure_from_learned_potential": {"lattice_angstrom": [[11.69, 0.0, 0.0], [0.0, 11.69, 0.0], [0.0, 0.0, 11.69]], "sites_fractional": [["Si", 0.1719, 0.0859, 0.2119], ["Mg", 0.9948, 0.0946, 0.9914], ["Mg", 0.4178, 0.7857, 0.6221], ["Si", 0.861, 0.3011, 0.892], ["O", 0.3047, 0.4158, 0.8949], ["O", 0.9993, 0.1367, 0.4572], ["N", 0.9052, 0.546, 0.1794], ["O", 0.5867, 0.0406, 0.3291], ["Mg", 0.5486, 0.3512, 0.2045], ["O", 0.2989, 0.6883, 0.5303], ["Mg", 0.2205, 0.4144, 0.75], ["O", 0.0874, 0.3982, 0.4011], ["O", 0.2381, 0.1744, 0.8388], ["Mg", 0.8214, 0.6333, 0.3104], ["N", 0.5317, 0.4975, 0.8368], ["N", 0.1431, 0.2759, 0.6587], ["Si", 0.4466, 0.4002, 0.9116], ["Si", 0.7118, 0.9816, 0.303], ["Mg", 0.2008, 0.7702, 0.0243], ["N", 0.8146, 0.0645, 0.2471], ["O", 0.3276, 0.4932, 0.4499], ["O", 0.5574, 0.3537, 0.5384], ["Mg", 0.4438, 0.5693, 0.0812], ["O", 0.7475, 0.9137, 0.4235], ["O", 0.8689, 0.0046, 0.6151], ["Mg", 0.8665, 0.1546, 0.5463], ["N", 0.5496, 0.8937, 0.5882], ["O", 0.5737, 0.4772, 0.319], ["Mg", 0.0898, 0.8049, 0.2919], ["Mg", 0.1051, 0.0202, 0.4225], ["Mg", 0.6075, 0.2812, 0.9993], ["Mg", 0.6985, 0.6928, 0.9641], ["O", 0.4461, 0.0636, 0.786], ["Si", 0.945, 0.6702, 0.1158], ["Mg", 0.8976, 0.8783, 0.5111], ["O", 0.7021, 0.8839, 0.1997], ["Mg", 0.9506, 0.1391, 0.299], ["Mg", 0.4907, 0.9514, 0.433], ["Si", 0.3856, 0.1665, 0.8548], ["Mg", 0.1011, 0.5449, 0.212], ["O", 0.312, 0.0319, 0.2152], ["O", 0.0765, 0.9894, 0.2557], ["Mg", 0.4209, 0.8027, 0.9405], ["Mg", 0.8767, 0.0068, 0.7777], ["Mg", 0.1867, 0.8631, 0.7933], ["O", 0.2804, 0.8999, 0.6479], ["O", 0.915, 0.6248, 0.748], ["Mg", 0.1962, 0.5285, 0.9832], ["O", 0.4464, 0.891, 0.1253], ["Mg", 0.1188, 0.3158, 0.2569], ["O", 0.6998, 0.9909, 0.7863], ["O", 0.3779, 0.8568, 0.3482], ["O", 0.9362, 0.7711, 0.2185], ["Mg", 0.7072, 0.4458, 0.8217], ["O", 0.9469, 0.2944, 0.2492], ["Mg", 0.6574, 0.7735, 0.4953], ["Mg", 0.9988, 0.3751, 0.6688], ["Mg", 0.6251, 0.1383, 0.8235], ["Mg", 0.1539, 0.5339, 0.4602], ["Mg", 0.8559, 0.5624, 0.5773], ["O", 0.6964, 0.1603, 0.5528], ["Mg", 0.7643, 0.1758, 0.1239], ["O", 0.4637, 0.7412, 0.7773], ["N", 0.5165, 0.6164, 0.5545], ["O", 0.0748, 0.8299, 0.922], ["O", 0.2314, 0.8201, 0.187], ["Si", 0.8272, 0.7364, 0.7198], ["O", 0.8913, 0.2251, 0.0085], ["Si", 0.1057, 0.1963, 0.7731], ["N", 0.8414, 0.4384, 0.9435], ["Mg", 0.2596, 0.2945, 0.0457], ["Mg", 0.7077, 0.9686, 0.9641], ["O", 0.1548, 0.6471, 0.3359], ["N", 0.4717, 0.2788, 0.8269], ["Si", 0.3433, 0.8929, 0.2185], ["O", 0.8116, 0.515, 0.4263], ["Mg", 0.5901, 0.6156, 0.713], ["O", 0.1145, 0.7366, 0.6963], ["Si", 0.5798, 0.6061, 0.2598], ["O", 0.5994, 0.8319, 0.9622], ["N", 0.1034, 0.5269, 0.8217], ["N", 0.1449, 0.4094, 0.1128], ["N", 0.4648, 0.3857, 0.054], ["O", 0.0454, 0.0756, 0.8136], ["N", 0.6294, 0.6166, 0.1202], ["O", 0.0821, 0.6543, 0.081], ["Mg", 0.8687, 0.9198, 0.1601], ["O", 0.6961, 0.3304, 0.134], ["Mg", 0.95, 0.5629, 0.9071], ["N", 0.6332, 0.1147, 0.0097], ["Mg", 0.1774, 0.802, 0.5592], ["Mg", 0.4034, 0.0149, 0.6351], ["Si", 0.0598, 0.6125, 0.7172], ["O", 0.0414, 0.5401, 0.5952], ["N", 0.8125, 0.739, 0.5795], ["O", 0.2846, 0.898, 0.9269], ["Mg", 0.5939, 0.8571, 0.7741], ["O", 0.8829, 0.3263, 0.5604], ["O", 0.8943, 0.837, 0.7923], ["O", 0.6582, 0.682, 0.3477], ["O", 0.4454, 0.6444, 0.2439], ["N", 0.885, 0.9568, 0.9865], ["Mg", 0.4918, 0.0537, 0.08], ["Mg", 0.2362, 0.0454, 0.972], ["Mg", 0.3815, 0.6021, 0.8276], ["O", 0.4717, 0.2618, 0.3206], ["Mg", 0.3197, 0.6885, 0.3448], ["O", 0.4189, 0.094, 0.4897], ["Mg", 0.5844, 0.7974, 0.1327], ["Mg", 0.9147, 0.3864, 0.3919], ["Mg", 0.7553, 0.4831, 0.1019], ["N", 0.3289, 0.6537, 0.9838], ["N", 0.8774, 0.7108, 0.9911], ["N", 0.1872, 0.1721, 0.3307], ["Mg", 0.9632, 0.3726, 0.1], ["Mg", 0.723, 0.3147, 0.6234], ["Si", 0.9373, 0.8335, 0.9315], ["N", 0.1415, 0.135, 0.0816], ["Mg", 0.6454, 0.507, 0.4855], ["N", 0.7458, 0.2709, 0.8074], ["Mg", 0.1191, 0.2531, 0.4848], ["Si", 0.3805, 0.5737, 0.5531], ["Mg", 0.4877, 0.392, 0.6876], ["O", 0.7147, 0.4924, 0.6574], ["Mg", 0.4537, 0.3961, 0.4108], ["Mg", 0.3554, 0.1498, 0.3476], ["O", 0.9924, 0.2865, 0.8211], ["O", 0.0639, 0.8637, 0.4556], ["Mg", 0.5658, 0.1849, 0.4508], ["Mg", 0.6972, 0.998, 0.5999], ["O", 0.3436, 0.5051, 0.6733], ["O", 0.708, 0.7109, 0.7908], ["O", 0.3743, 0.142, 0.9936]]}, "structure_after_r2scan": {"lattice_angstrom": [[11.358, -0.204, -0.032], [-0.204, 12.08, 0.114], [-0.032, 0.114, 11.636]], "sites_fractional": [["Si", 0.1714, 0.0882, 0.2038], ["Mg", 0.998, 0.0975, 0.9838], ["Mg", 0.4125, 0.7911, 0.6277], ["Si", 0.8735, 0.3027, 0.8928], ["O", 0.3041, 0.4231, 0.8941], ["O", 0.0011, 0.1316, 0.4567], ["N", 0.8991, 0.5467, 0.1816], ["O", 0.5656, 0.0256, 0.2794], ["Mg", 0.5457, 0.3574, 0.2126], ["O", 0.3029, 0.6914, 0.5329], ["Mg", 0.2137, 0.4229, 0.7518], ["O", 0.0904, 0.3948, 0.4041], ["O", 0.2457, 0.1767, 0.8382], ["Mg", 0.8244, 0.6322, 0.3137], ["N", 0.5378, 0.5046, 0.8493], ["N", 0.1469, 0.2826, 0.6556], ["Si", 0.4477, 0.4068, 0.9206], ["Si", 0.7023, 0.9797, 0.2791], ["Mg", 0.2006, 0.7671, 0.0268], ["N", 0.8135, 0.0664, 0.2431], ["O", 0.3275, 0.5039, 0.4524], ["O", 0.5478, 0.3569, 0.5468], ["Mg", 0.436, 0.5675, 0.0879], ["O", 0.7177, 0.9132, 0.405], ["O", 0.8595, 0.0011, 0.6063], ["Mg", 0.861, 0.1501, 0.5406], ["N", 0.5486, 0.8941, 0.5924], ["O", 0.572, 0.4797, 0.3248], ["Mg", 0.086, 0.7965, 0.2955], ["Mg", 0.1041, 0.0199, 0.4146], ["Mg", 0.566, 0.2542, 0.0169], ["Mg", 0.6901, 0.6862, 0.9605], ["O", 0.4564, 0.0874, 0.7698], ["Si", 0.9388, 0.6693, 0.1155], ["Mg", 0.884, 0.8834, 0.4996], ["O", 0.7081, 0.8894, 0.1724], ["Mg", 0.9508, 0.1453, 0.2973], ["Mg", 0.5057, 0.9518, 0.4264], ["Si", 0.3958, 0.1729, 0.8531], ["Mg", 0.0955, 0.5457, 0.2142], ["O", 0.3103, 0.0251, 0.2129], ["O", 0.0664, 0.9954, 0.2453], ["Mg", 0.4217, 0.8004, 0.9431], ["Mg", 0.8821, 0.0019, 0.7715], ["Mg", 0.1931, 0.8543, 0.7918], ["O", 0.2786, 0.9, 0.6461], ["O", 0.9139, 0.6293, 0.747], ["Mg", 0.1936, 0.5319, 0.9867], ["O", 0.4429, 0.88, 0.1256], ["Mg", 0.1218, 0.3194, 0.2594], ["O", 0.7037, 0.99, 0.7917], ["O", 0.3763, 0.8542, 0.3508], ["O", 0.9325, 0.7673, 0.2174], ["Mg", 0.7097, 0.4346, 0.8275], ["O", 0.9429, 0.2973, 0.2502], ["Mg", 0.6471, 0.7674, 0.4958], ["Mg", 0.9924, 0.3684, 0.6616], ["Mg", 0.6457, 0.1364, 0.8334], ["Mg", 0.1509, 0.5305, 0.464], ["Mg", 0.8573, 0.5693, 0.5805], ["O", 0.6868, 0.1606, 0.5591], ["Mg", 0.7653, 0.1815, 0.1203], ["O", 0.4598, 0.738, 0.7786], ["N", 0.5269, 0.6197, 0.5541], ["O", 0.0788, 0.819, 0.9173], ["O", 0.2218, 0.8202, 0.1888], ["Si", 0.8312, 0.7397, 0.7147], ["O", 0.8985, 0.2252, 0.0088], ["Si", 0.1126, 0.2042, 0.7733], ["N", 0.8503, 0.433, 0.9476], ["Mg", 0.2581, 0.3055, 0.0478], ["Mg", 0.7131, 0.9607, 0.9795], ["O", 0.1474, 0.6454, 0.3419], ["N", 0.4794, 0.2907, 0.8407], ["Si", 0.3399, 0.89, 0.2203], ["O", 0.8146, 0.5157, 0.4312], ["Mg", 0.5916, 0.6154, 0.7177], ["O", 0.117, 0.7332, 0.6902], ["Si", 0.5791, 0.6039, 0.2609], ["O", 0.5998, 0.8244, 0.961], ["N", 0.1071, 0.5363, 0.8268], ["N", 0.1451, 0.4155, 0.1171], ["N", 0.4471, 0.3833, 0.0654], ["O", 0.0386, 0.0889, 0.8045], ["N", 0.6243, 0.6099, 0.1197], ["O", 0.0789, 0.6521, 0.0816], ["Mg", 0.8904, 0.9285, 0.1637], ["O", 0.6844, 0.3251, 0.1298], ["Mg", 0.95, 0.568, 0.91], ["N", 0.6414, 0.1078, 0.0116], ["Mg", 0.1758, 0.8035, 0.5532], ["Mg", 0.4085, 0.0112, 0.6326], ["Si", 0.0611, 0.6127, 0.7184], ["O", 0.0394, 0.5354, 0.6006], ["N", 0.8136, 0.7398, 0.573], ["O", 0.2908, 0.8993, 0.9246], ["Mg", 0.5991, 0.852, 0.7784], ["O", 0.8814, 0.3156, 0.5482], ["O", 0.899, 0.8384, 0.7874], ["O", 0.6618, 0.6835, 0.342], ["O", 0.4421, 0.6417, 0.2488], ["N", 0.8974, 0.9514, 0.9848], ["Mg", 0.5084, 0.0383, 0.1038], ["Mg", 0.2516, 0.0428, 0.9747], ["Mg", 0.3769, 0.6016, 0.8334], ["O", 0.4697, 0.2677, 0.3326], ["Mg", 0.3194, 0.6886, 0.3499], ["O", 0.4238, 0.085, 0.4823], ["Mg", 0.5836, 0.7884, 0.1331], ["Mg", 0.9113, 0.388, 0.3901], ["Mg", 0.7489, 0.4775, 0.0991], ["N", 0.3276, 0.6549, 0.9882], ["N", 0.873, 0.7091, 0.9882], ["N", 0.1894, 0.1721, 0.3211], ["Mg", 0.9615, 0.3753, 0.0993], ["Mg", 0.7263, 0.3116, 0.6266], ["Si", 0.9391, 0.8307, 0.9298], ["N", 0.151, 0.1391, 0.0718], ["Mg", 0.6463, 0.5052, 0.4919], ["N", 0.7654, 0.2706, 0.7974], ["Mg", 0.1195, 0.2506, 0.485], ["Si", 0.3849, 0.5811, 0.5555], ["Mg", 0.4882, 0.3999, 0.697], ["O", 0.7168, 0.486, 0.6614], ["Mg", 0.4435, 0.4, 0.4151], ["Mg", 0.3631, 0.1416, 0.338], ["O", 0.0129, 0.2965, 0.8295], ["O", 0.0601, 0.8666, 0.449], ["Mg", 0.5488, 0.2035, 0.4764], ["Mg", 0.6866, 0.0037, 0.6126], ["O", 0.347, 0.5113, 0.6757], ["O", 0.7086, 0.7153, 0.7863], ["O", 0.3967, 0.1353, 0.9909]]}, "run_times": ["r²SCAN and HSE06 on the channel in our DFT code, 2 runs (3 to 12 atoms): 8 to 30 s each on 16 vCPUs (AMD EPYC, Intel Xeon).", "melt, quench and vibrations of the glass with PET-MAD, 6 runs (133 atoms): 2,337 to 3,149 s each on 4 vCPUs (AMD EPYC).", "r²SCAN relaxation of the glass in our DFT code, 6 runs (133 atoms): 149 to 361 s each on 16 vCPUs (AMD EPYC, Intel Xeon).", "levels of the glass in our DFT code, once with HSE06 and twice with dielectric-dependent PBE0, 6 runs (133 atoms): 225 to 472 s each on 16 vCPUs (AMD EPYC, Intel Xeon).", "melt and quench of the film with PET-MAD, 16 runs (161 atoms): 2,232 to 3,647 s each on 4 vCPUs (AMD EPYC).", "relaxation of the sheet on the film with PET-MAD and D3, 16 runs (197 atoms): 511 to 706 s each on 4 vCPUs (AMD EPYC).", "r²SCAN+rVV10 relaxation of the stack in our DFT code, 16 runs (197 atoms): 86 to 236 s each on 16 vCPUs (AMD EPYC, Intel Xeon)."]}